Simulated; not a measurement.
{"formula": "Sc6Se2S", "space_group": "P2_1/c", "property": "relaxed structure and formation energy", "method": {"name": "r²SCAN", "program": "dft", "known_error": "On compounds other than oxides and halides in our tests, it missed measured formation enthalpies by 0.06 eV per atom and volumes by 1.6% on average. Its competing phases and elements may have used one too. Put on one zero, their energies agreed within 0.13 meV per atom in nine of ten, but about one magnetic run in fifty ended in another state."}, "notes": ["A learned potential took the relaxation's first steps, and DFT finished it. No distortion of lower symmetry was looked for, except any that an order of spins or orbitals brings, so the crystal may be unstable against one.", "The hull is built from a list of measured and predicted phases of these elements, in the same method. Most of those were relaxed by a learned potential and then loosely by DFT, which in a few left the potential's cell as it was.", "In our tests the cohesive energies of 22 transition metals missed by 0.4 eV per atom on average, and a compound carries its elements' errors in proportion.", "The states at the Fermi level are averaged over about 0.1 eV.", "A label such as Sc1 counts that element's sites, in the structure's order.", "The formation energy is relative to hcp Sc (ferromagnetic in r²SCAN, unlike the real metal; the moments lower that metal by about 40 meV per Sc atom), trigonal Se and orthorhombic S₈.", "Our list of phases has no other structure of this formula, so none was compared."], "values": {"formation_energy_eV_per_atom": -1.24, "energy_above_hull_meV_per_atom": 64, "cohesive_energy_eV_per_atom": 4.82, "band_gap_eV": 0.0, "states_at_fermi_level_per_eV_per_atom": 0.69, "unenhanced_sommerfeld_coefficient_mJ_per_K2_per_mol_of_atoms": 1.62, "density_g_per_cm3": 4.06, "volume_Å3_per_atom": 20.9, "magnetic_order": "none", "dimensions_of_bonding": 3, "is_polar": false, "nearest_neighbours_Å": {"Sc–S": 2.52, "Sc–Se": 2.69}, "neighbours": {"Sc1": "1 S at 2.52 Å, 2 Se at 2.69 and 2.74 Å and 9 Sc at 3.18 to 3.59 Å", "Sc2": "1 S at 2.52 Å, 2 Se at 2.73 and 2.81 Å and 9 Sc at 3.16 to 3.59 Å [1 more Se at 3.46 Å]", "Sc3": "1 S at 2.59 Å, 3 Se (1 at 2.77, 1 at 2.80 and 1 at 2.81 Å) and 8 Sc at 3.24 to 3.57 Å", "Se": "7 Sc at 2.69 to 2.81 Å", "S": "6 Sc (4 at 2.52 and 2 at 2.59 Å) [SSc₆ octahedron, angles 84 to 96°]"}, "lowest_mixture_of_other_formulas": [{"formula": "Sc2SeS", "space_group": "P6_3/mmc", "share_of_atoms": 0.444, "formation_energy_eV_per_atom": -2.017, "structure_is_by_analogy": true}, {"formula": "Sc", "share_of_atoms": 0.333}, {"formula": "ScSe", "space_group": "P6_3/mmc", "share_of_atoms": 0.222, "formation_energy_eV_per_atom": -1.836, "structure_is_by_analogy": true}], "energy_above_that_mixture_meV_per_atom": 64}, "structure": {"cell": {"a": 6.146, "b": 6.764, "c": 10.569, "beta": 121.1}, "sites": [["Sc", "4e", 0.0812, 0.0343, 0.258], ["Sc", "4e", 0.2122, 0.6656, 0.062], ["Sc", "4e", 0.4, 0.1978, 0.0529], ["Se", "4e", 0.3449, 0.1292, 0.7769], ["S", "2a", 0, 0, 0]], "relaxed_in": "r²SCAN", "before_relaxation": {"source": "a calculated one from the Alexandria database", "space_group": "P2_1/c", "cell": {"a": 6.148, "b": 6.787, "c": 10.602, "beta": 121.46}, "sites": [["Sc", "4e", 0.0845, 0.0338, 0.2586], ["Sc", "4e", 0.2119, 0.6662, 0.0604], ["Sc", "4e", 0.4007, 0.1962, 0.052], ["Se", "4e", 0.3421, 0.1281, 0.7743], ["S", "2a", 0, 0, 0]]}}, "notes_on_the_results": {"notes": ["Through their 2 Se and 1 S, Sc1 and Sc2 each share edges with 2 Sc, and corners with 13 Sc (Sc–Se/S–Sc 72 to 180°). Through its 3 Se and 1 S, Sc3 shares edges with 5 Sc, and corners with 13 Sc (Sc–Se/S–Sc 72 to 180°).", "The ScSe in the mixture lies 33 meV per atom below a measured form, which is in space group Fm-3m (COD 1537916).", "The relaxed crystal is itself among the listed phases, one from Alexandria.", "No lower state came from starting with parallel or opposed spins. The first, coarse run had moments, which died in the relaxation."]}, "run_times": {"relaxation_and_ground_state": ["The learned potential PET-MAD, first guess at the structure, which DFT may not use (18 atoms): 12 s on 4 vCPUs (Intel Xeon).", "r²SCAN single point, 2 runs (18 atoms): 36 s (24 k-points, spin-polarised) and 45 s (252 k-points) on 4 vCPUs.", "r²SCAN single point, 11 runs (light settings): from 10 s (18 atoms, 120 k-points) to 1.8 min (36 atoms, 72 k-points, spin-polarised) on 16 vCPUs (AMD EPYC), summing to 6.5 min.", "r²SCAN relaxation (18 atoms, 120 k-points, spin-polarised, 8 steps): 8 s on one H100 GPU.", "r²SCAN relaxation (18 atoms, 120 k-points, spin-polarised, 8 steps): 63 s on 16 vCPUs (AMD EPYC).", "r²SCAN single point with band energies (18 atoms, 120 k-points, bands at 200 k-points): 58 s on 4 vCPUs (Intel Xeon 6975P-C).", "Together these used 2.2 vCPU-hours and 8 s of an H100."]}}